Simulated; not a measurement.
{"material": "amorphous Hf₇₇La₁₈Ba₅ oxide", "nominal_atomic_percent": {"Ba": 1.75, "Hf": 26.92, "La": 6.29, "O": 65.03}, "how_its_cells_were_made": "The learned potential PET-MAD-S 1.6 cooled 6 melts of about 100 atoms (starting temperature 4100 to 4500 K) at 91 to 99 K/ps, with its pressure corrected to DFT's, to 45% of their starting temperature, and then to 300 K in a few ps. VASP, in r²SCAN+rVV10 without spin, then relaxed each glass's atoms and volume at 0 K. Springs kept the hot anions from pairing. So fast a quench leaves more disorder than a real glass has, and the composition may really crystallise or unmix.", "cell": "Number 1 of 6. One cell's values scatter about the glass's.", "atoms_in_the_cell": {"Ba": 2, "Hf": 27, "La": 6, "O": 65}, "structure": {"method": "A learned potential's quench, last relaxed in r²SCAN+rVV10 by our DFT code.", "cubic_cell_side_angstrom": 11.088, "positions_angstrom": {"Ba": [[4.02, 2.74, 7.36], [9.86, 2.96, 0.84]], "Hf": [[7.09, 3.06, 5.6], [4.58, 4.65, 10.38], [1.02, 3.53, 9.47], [2.95, 8.57, 3.17], [6.07, 7.86, 2.99], [10.82, 5.86, 6.88], [7.9, 10.46, 4.92], [2.41, 0.59, 4.19], [5.39, 6.16, 5.68], [1.4, 9.21, 8.49], [3.47, 8.1, 11.05], [9.6, 10.01, 10.22], [7.13, 0.39, 8.4], [0.24, 9.07, 5.45], [2.73, 6.48, 7.72], [10.86, 6.9, 10.25], [10.87, 1.11, 7.98], [10.66, 0.03, 2.8], [0.76, 5.67, 1.94], [9.08, 5.8, 4.53], [5.27, 0.98, 3.75], [1.53, 10.94, 0.3], [7.3, 0.06, 1.23], [4.57, 10.95, 10.08], [2.77, 2.57, 1.14], [6.79, 7.73, 10.82], [10.99, 2.55, 4.84]], "La": [[9.41, 8.1, 2.16], [4.62, 9.6, 6.21], [3.33, 4.32, 3.84], [8.13, 8.02, 7.61], [7.86, 4.32, 8.92], [6.67, 4.28, 2.07]], "O": [[7.14, 1.17, 4.84], [8.1, 4.05, 4.19], [5.37, 2.99, 4.59], [0.39, 0.35, 4.64], [10.8, 4.51, 5.32], [9.99, 5.89, 8.75], [5.61, 5.78, 3.72], [10.81, 10.11, 0.92], [4.86, 6.6, 10.85], [1.58, 3.83, 2.26], [7.01, 9.17, 1.44], [3.98, 5.38, 8.62], [3.88, 10.54, 3.19], [3.48, 0.85, 0.3], [1.29, 4.97, 7.92], [7.89, 7.37, 4.04], [6.21, 4.59, 6.59], [1.55, 2.09, 8.17], [0.02, 9.19, 3.43], [10.55, 7.12, 5.17], [0.73, 10.42, 7.08], [7.03, 10.26, 6.82], [6.25, 9.85, 4.05], [3.61, 2.0, 2.98], [3.47, 5.7, 5.96], [9.99, 1.88, 6.37], [9.14, 0.2, 8.64], [6.06, 7.68, 6.68], [7.67, 9.42, 9.53], [2.89, 3.59, 10.36], [6.44, 1.53, 2.18], [8.69, 10.56, 2.98], [10.03, 5.66, 2.7], [1.47, 0.67, 2.23], [0.39, 5.0, 11.01], [1.09, 1.99, 0.01], [1.91, 2.53, 4.93], [8.93, 0.52, 0.36], [10.61, 8.59, 9.05], [4.96, 0.27, 8.22], [10.26, 2.79, 9.16], [5.73, 3.44, 9.47], [4.05, 0.73, 5.46], [3.24, 8.45, 7.73], [0.31, 7.36, 1.04], [4.42, 7.99, 1.84], [2.19, 6.56, 3.02], [5.13, 9.08, 10.48], [7.8, 4.21, 0.14], [7.01, 6.68, 1.5], [2.74, 9.89, 9.95], [9.11, 7.92, 10.96], [8.75, 5.75, 6.54], [2.33, 9.2, 1.26], [4.49, 7.93, 4.45], [0.92, 7.59, 7.08], [0.41, 10.87, 9.63], [4.36, 4.01, 1.35], [2.25, 9.54, 4.88], [6.42, 0.49, 10.49], [10.12, 1.99, 3.16], [9.42, 9.52, 5.84], [1.86, 7.32, 9.76], [7.25, 2.14, 7.48], [7.2, 6.6, 9.26]]}}, "density": {"method": "The volume that VASP's r²SCAN+rVV10 gave after the learned potential's quench.", "known_error": "It was 4% from the measured density (root mean square) in 45 oxide glasses and dense films.", "g_per_cm3": 8.49}, "thermal_conductivity": {"method": "Calculated by the harmonic theory of Allen and Feldman, in r²SCAN+rVV10 without spin, by our plane-wave PAW DFT code. That relaxed the cell's atoms again at its volume, to 0.003 eV/Å, and found its force constants by perturbation theory, at 500 eV and Γ. They were interpolated to 4×4×4 wavevectors, with the long-ranged forces of the Born charges. A mode's diffusivity sums its couplings to the others by the heat flux, and we gave that sum's delta function a Gaussian's standard deviation of 1 meV, which is four spacings of the lower half of the modes. The modes have Bose–Einstein statistics, and the structure is frozen at every temperature. Anharmonicity, the long free paths of sound waves, any electrons' heat and a film's interfaces are left out.", "known_error": "It usually reads low, and it failed its check on films. For about 55 bulk oxide glasses at room temperature, it gave a median 0.8 of the measured value, and 0.65 to 1.1 for eight in ten. About a quarter of those were measured as diffusivities, which we multiplied by our own heat capacities. For 19 oxide and nitride films the median was 0.8 too, but that range was 0.5 to 1.6, and it predicted the changes between one laboratory's films no better than assuming none. In–Zn and In–Ga–Zn oxides read 0.45 to 0.75, and no oxide of Hf or Zr could be checked. Other temperatures are nearly unchecked, and the cold values can be much lower still, as Si₃N₄'s was at 100 K.", "at_300_k_w_per_m_k": 0.75, "along_x_y_and_z_at_300_k_w_per_m_k": [0.748, 0.723, 0.78], "by_temperature_w_per_m_k": {"100 K": 0.388, "150 K": 0.525, "200 K": 0.626, "250 K": 0.699, "300 K": 0.75, "400 K": 0.814, "500 K": 0.849, "600 K": 0.869}}, "dielectric_response": {"method": "Perturbation theory in r²SCAN+rVV10 by our DFT code, on a shifted 2×2×2 mesh, with the ions' part from the harmonic modes at Γ. One soft mode can dominate that part in a cell.", "known_error": "These weren't themselves checked against measurements. In 356 oxide cells both constants were a median 2% above those of a method in VASP, whose static constant erred by about 25% against measured oxides. That one was 1.6 to 1.8 times too high for five of nine films with much La or Zr, and only 0.4 to 0.6 of the four highest measured constants, those of Nb₂O₅, SrTa₂O₆, LaLuO₃ and a bismuth borate.", "electronic_dielectric_constant": 4.23, "static_dielectric_constant": 19.9, "mean_born_charges_e": {"Ba": 2.85, "Hf": 4.83, "La": 4.24, "O": -2.49}}, "run_times": ["r²SCAN+rVV10 relaxation, perturbation theory with a field and Allen–Feldman sums in our DFT code (100 atoms): 896 s on 16 vCPUs (AMD EPYC)."]}